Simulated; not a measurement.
{"formula": "GeS2", "space_group": "P2_1/c", "property": "relaxed structure and ground state", "method": {"name": "SCAN", "program": "VASP 6.6.1", "in_general": "The crystal is relaxed with density functional theory in VASP, a plane-wave PAW code, using SCAN, a meta-GGA functional, with spin. DFT starts from a learned potential's guess (PET-MAD or PET-OMat) where that lies near the starting structure, and from the starting structure too where the guess goes far. A few collinear magnetic orders are tried wherever a moment survives, and the relaxation keeps the starting symmetry unless such an order lowers it. All this is at 0 K, for perfectly ordered crystals, without zero-point energy, spin–orbit coupling, a Hubbard U or long-range dispersion forces. VASP gives the energies, forces and stresses, and our own optimiser moves the atoms and the cell, with the stress corrected for the finite cutoff."}, "values": {"volume_Å3_per_atom": 27.35, "density_g_per_cm3": 2.77, "formation_energy_eV_per_atom": -0.383, "band_gap_eV": 2.64, "least_direct_gap_eV": 2.64, "magnetic_order": "none"}, "structure": {"cell": {"a": 6.777, "b": 16.28, "c": 11.902, "beta": 90.86}, "sites": [["Ge", "4e", 0.1636, 0.154, 0.2805], ["Ge", "4e", 0.1622, 0.6917, 0.7778], ["Ge", "4e", 0.3393, 0.1532, 0.7211], ["Ge", "4e", 0.3334, 0.5024, 0.7099], ["S", "4e", 0.0851, 0.1705, 0.6035], ["S", "4e", 0.1588, 0.6804, 0.2121], ["S", "4e", 0.1638, 0.6065, 0.6319], ["S", "4e", 0.2208, 0.0388, 0.3767], ["S", "4e", 0.274, 0.1123, 0.1134], ["S", "4e", 0.3368, 0.2438, 0.8603], ["S", "4e", 0.3436, 0.028, 0.7965], ["S", "4e", 0.4118, 0.6703, 0.8973]], "relaxed_in": "SCAN", "starting_structure": "a measured one from the Crystallography Open Database", "before_relaxation": {"space_group": "P2_1/c", "cell": {"a": 6.72, "b": 16.101, "c": 11.436, "beta": 90.88}, "sites": [["Ge", "4e", 0.157, 0.1531, 0.2787], ["Ge", "4e", 0.1734, 0.6927, 0.7777], ["Ge", "4e", 0.3286, 0.1514, 0.7202], ["Ge", "4e", 0.3396, 0.5026, 0.7057], ["S", "4e", 0.0728, 0.1681, 0.6], ["S", "4e", 0.1687, 0.6773, 0.2141], ["S", "4e", 0.1767, 0.6091, 0.6236], ["S", "4e", 0.221, 0.037, 0.3774], ["S", "4e", 0.2708, 0.1126, 0.1067], ["S", "4e", 0.3274, 0.2436, 0.8631], ["S", "4e", 0.3339, 0.0255, 0.7989], ["S", "4e", 0.4211, 0.6684, 0.902]]}}, "measured": ["Measured at an unlisted temperature: a = 6.720 Å, b = 16.101 Å, c = 11.436 Å and β = 90.88° (Dittmar and Schäfer, Acta Crystallographica B 31, 2060, 1975; COD 2106673). The relaxed volume is 6.1% larger. In the measured cell, the relaxed fractional coordinates put every atom within 0.14 Å of its measured place."], "notes_on_the_results": {"notes": ["Relaxed GeS₂: space group P2_1/c, 48 atoms in the primitive cell, 27.35 Å³ per atom, 2.77 g/cm³", "Neighbours: Ge1, Ge2, Ge3 and Ge4 have 4 S at 2.22 to 2.24 Å [GeS₄ tetrahedron, angles 98 to 116°]. S1, S2, S3, S4, S5, S6, S7 and S8 have 2 Ge at 2.22 to 2.24 Å (82 to 102° apart). The shortest Ge–Ge distance is 2.92 Å.", "The strongest bonds, judged by their lengths, form layers, and the shortest contact between those is S–S at 3.58 Å.", "DFT ends in this structure both from the starting structure and from a learned potential's guess.", "Formation energy: −0.383 eV per atom, from Ge (space group Fd-3m) and orthorhombic S₈ (space group Fddd).", "Magnetism: no moments survive from a start with parallel spins.", "Band gap (SCAN): 2.64 eV, direct, at Γ."]}, "run_times": {"this_calculation": ["The learned potential PET-MAD, first guess at the structure, which DFT may not use (48 atoms): 14 s on 4 vCPUs (Intel Xeon).", "VASP, SCAN single point, 2 runs (48 atoms, spin-polarised, light settings): 12 min (4 k-points) and 18 min (6 k-points) on 16 vCPUs.", "The learned potential PET-OMat, finite-difference Hessian to precondition DFT's relaxation, 3 runs (48 atoms): 15 to 20 s each on 4 vCPUs (AMD EPYC), summing to 52 s.", "VASP, SCAN relaxation, 3 runs (48 atoms): from 50 min (4 k-points, 5 steps) to 56 min (4 k-points, 9 steps) on 32 vCPUs, summing to 2.7 h.", "VASP, SCAN single point with band energies (48 atoms, 8 k-points, bands at 32 k-points): 57 min on 32 vCPUs (AMD EPYC).", "Together these used 124 vCPU-hours."]}}